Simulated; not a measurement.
{"formula": "K2Pt(IO3)6", "space_group": "R-3", "property": "Seebeck coefficient against doping and temperature", "of": {"carriers": "electrons"}, "method": {"name": "Boltzmann equation at a constant relaxation time, on r²SCAN's bands with spin–orbit coupling", "program": "The DFT code and BoltzTraP2 26.3.1", "known_error": "In our only tests with gaps over 1 eV in r²SCAN, on three oxides and TiCoSb, whose gaps reach 2.2 eV, it fell short of all 14 measured coefficients, typically by a third."}, "notes": ["BoltzTraP2 interpolated the bands from 23 k-points that symmetry leaves distinct, and misses further points near the edges by about 1 meV.", "Each mass is that of one parabolic band with as many electrons and the same conductivity or Seebeck coefficient.", "The values without an axis are for grains of all orientations side by side.", "While one sign of carrier conducts, the coefficient depends on how the relaxation time changes with energy, and not on its length. The second set of values has scattering in proportion to the density of states, which in doped crystals missed measurements by more, nearly always falling short, and sometimes had the wrong sign.", "Doping only moves the Fermi level in the static crystal's bands, which is crude at 10²¹ per cm³. Phonon drag and polarons are left out, and whether the crystal can be so doped or so heated isn't calculated.", "The remaining notes are on the crystal's structure and ground state.", "In our tests on compounds of Rh, Ir, Pd, Pt or Au with oxygen or a halogen, the gap in r²SCAN was typically 30 to 50% narrower than HSE06's, which may itself be too wide.", "With spin–orbit coupling a gap in r²SCAN is usually too narrow, so it needn't be nearer the real one than the gap without."], "caution": "Some of these results are doubtful; see the notes after them.", "structure": {"cell": {"a": 11.241, "c": 11.403}, "sites": [["K", "6c", 0, 0, 0.3247], ["Pt", "3a", 0, 0, 0], ["I", "18f", 0.0182, 0.4093, 0.7749], ["O", "18f", 0.0536, 0.5716, 0.3607], ["O", "18f", 0.0744, 0.9121, 0.108], ["O", "18f", 0.0672, 0.5399, 0.119]], "relaxed_in": "r²SCAN", "starting_structure": "a calculated one from the Materials Cloud three-dimensional crystals database, as copied in the data set Massive Atomic Diversity"}, "values": {"net_doping_per_cm3": [1e+18, 1e+19, 1e+20, 1e+21], "seebeck_coefficient_microvolt_per_K": {"300 K": [-760, -562, -364, -164], "600 K": [-795, -596, -398, -196], "900 K": [-829, -631, -433, -235]}, "seebeck_coefficient_with_scattering_by_density_of_states_microvolt_per_K": {"300 K": [-723, -526, -330, -156], "600 K": [-912, -714, -517, -336], "900 K": [-973, -774, -576, -379]}, "seebeck_coefficient_by_axis_microvolt_per_K": {"a": {"300 K": [-755, -557, -359, -162], "600 K": [-795, -597, -398, -197], "900 K": [-834, -636, -438, -241]}, "c": {"300 K": [-773, -575, -376, -171], "600 K": [-794, -596, -397, -193], "900 K": [-817, -619, -420, -219]}}, "conductivity_over_relaxation_time_1e18_per_ohm_m_s": {"300 K": [0.0015, 0.015, 0.15, 1.3], "600 K": [0.0009, 0.009, 0.089, 0.81], "900 K": [0.0007, 0.007, 0.07, 0.65]}, "conductivity_over_relaxation_time_by_axis_1e18_per_ohm_m_s": {"a": {"300 K": [0.0016, 0.016, 0.16, 1.4], "600 K": [0.00096, 0.0096, 0.095, 0.86], "900 K": [0.00076, 0.0076, 0.075, 0.71]}, "c": {"300 K": [0.0012, 0.012, 0.12, 1.1], "600 K": [0.00078, 0.0078, 0.077, 0.71], "900 K": [0.00059, 0.0059, 0.059, 0.55]}}, "fermi_level_above_the_conduction_band_bottom_eV": {"300 K": [-0.18, -0.12, -0.06, 0.01], "600 K": [-0.41, -0.29, -0.17, -0.04], "900 K": [-0.64, -0.46, -0.28, -0.09]}, "conductivity_mass_in_electron_masses": {"300 K": [19, 19, 19, 22], "600 K": [31, 31, 32, 35], "900 K": [40, 40, 40, 43]}, "seebeck_mass_in_electron_masses": {"300 K": [7.9, 7.9, 7.8, 7.0], "600 K": [5.2, 5.2, 5.1, 4.6], "900 K": [4.5, 4.5, 4.5, 4.3]}, "highest_power_factor_over_relaxation_time_1e10_W_per_m_K2_s": {"300 K": 3.6, "600 K": 3.1, "900 K": 3.6}, "doping_at_that_power_factor_per_cm3": {"300 K": 7e+20, "600 K": 9e+20, "900 K": 1e+21}, "seebeck_coefficient_at_that_power_factor_microvolt_per_K": {"300 K": -198, "600 K": -203, "900 K": -235}, "gap_of_these_bands_eV": 2.73}, "ground_state": {"method": "r²SCAN", "program": "dft", "energy_above_hull_meV_per_atom": 0, "magnetic_order": "none"}, "notes_on_the_results": {"notes": ["The electrons are so heavy that they may hop rather than move in bands, which the calculation assumes.", "The bands have a gap of 2.73 eV, against a gap of 2.93 eV without spin–orbit coupling.", "Within 0.3 eV of their bottom, the conduction bands have minima at the zone-boundary point k = (0, 1, 0.5) (one valley), at the zone-boundary point k = (0, 1, 0.5) (one valley, 0.05 eV higher) and at the zone-boundary point k = (0, 1, 0.5) (one valley, 0.18 eV higher). Here k is in the reciprocal axes of the conventional cell. Valleys with a barrier of under 15 meV between them count as one.", "The highest power factor is sought among the dopings of 10¹⁷ to 10²¹ per cm³ that give the coefficient the carriers' own sign, and leave the Fermi level within 0.5 eV of the gap. At 900 K it is still rising at one of those limits."]}, "run_times": {"this_property": ["r²SCAN+SOC single point with band energies, 2 runs (27 atoms, 3×3×3 k-mesh): 54 s (bands at 23 k-points) and 1.7 min (bands at 40 k-points) on 16 vCPUs (Intel Xeon).", "BoltzTraP2, band interpolation and Boltzmann transport (27 atoms, 15 bands, 23 irreducible k-points): 4 s on 4 vCPUs (Intel Xeon).", "BoltzTraP2, band interpolation and search for valleys (27 atoms, 15 bands, 23 irreducible k-points): 2 s on 4 vCPUs (Intel Xeon).", "Together these used 42 vCPU-minutes."]}}